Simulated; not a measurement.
{"formula": "RbK2PbCl5", "space_group": "Immm", "property": "effective masses", "method": {"name": "r²SCAN+rVV10 without spin–orbit coupling or phonons, as the bare bands' conductivity masses, averaged over each edge's carriers at 300 K", "program": "The DFT code and BoltzTraP2 26.3.1", "known_error": "Without spin–orbit coupling, masses in compounds of Tl, Pb, Bi, Po or At can be far off, and in our tests on two lead chalcogenides were about four times the measured ones or more."}, "notes": ["A carrier's mass is the harmonic mean over directions.", "The distance to the next band is the least at one k-point, among the states within 0.1 eV of the edge.", "Spin–orbit coupling on its heavy atoms can change the masses markedly.", "Values are capped at 50 mₑ. A heavier mass is only rough, and the interpolation's noise can make it far too light.", "Coordinates of k are in the reciprocal axes of the conventional cell.", "The remaining notes are on the crystal's structure and ground state.", "Without spin–orbit coupling, the gap in r²SCAN+rVV10 of a halide of Tl or Pb is typically about 10% too narrow.", "With spin–orbit coupling a gap in r²SCAN+rVV10 is usually too narrow, so it needn't be nearer the real one than the gap without."], "caution": "Some of these results are doubtful; see the notes after them.", "values": {"electron_mass_mₑ": 0.36, "electron_masses_by_direction_mₑ": {"along a": 0.12, "along b": 4.2, "along c": "over 50"}, "electron_density_of_states_mass_mₑ": 2.3, "effective_density_of_conduction_states_at_300_K_per_cm3": 8.8e+19, "conduction_bottom_at": "near k = (0.5, 0, 0)", "distance_to_the_next_conduction_band_eV": 0.56, "hole_mass_mₑ": 0.63, "hole_masses_by_direction_mₑ": {"along a": 0.23, "along b": 2.1, "along c": "over 50"}, "hole_density_of_states_mass_mₑ": 2.4, "effective_density_of_valence_states_at_300_K_per_cm3": 9.3e+19, "valence_top_at": "zone-boundary point k = (0.5, 0.5, 0)", "distance_to_the_next_valence_band_eV": 1.32}, "structure": {"cell": {"a": 5.433, "b": 7.537, "c": 15.251}, "sites": [["Rb", "2a", 0, 0, 0], ["K", "4j", 0.5, 0, 0.2958], ["Pb", "2c", 0.5, 0.5, 0], ["Cl", "2d", 0.5, 0, 0.5], ["Cl", "8l", 0, 0.2544, 0.3621]], "relaxed_in": "r²SCAN+rVV10", "starting_structure": "a calculated one from the Alexandria database"}, "ground_state": {"method": "r²SCAN+rVV10", "program": "dft", "energy_above_hull_meV_per_atom": 99, "magnetic_order": "none"}, "notes_on_the_results": {"notes": ["Electrons, whose edge lies at a point near k = (0.5, 0, 0): 0.12 mₑ along a, 4.20 along b and 750 along c, with a harmonic mean of 0.36. Their density-of-states mass, with all bands and valleys, is 2.31 mₑ. At the edge's own wavevector, the next band lies 0.69 eV higher. Among the states within 0.1 eV of the edge, that vertical distance falls to about 0.56 eV.", "Holes, whose edge lies at the zone-boundary point k = (0.5, 0.5, 0): 0.23 mₑ along a, 2.12 along b and 2600 along c, with a harmonic mean of 0.63. Their density-of-states mass, with all bands and valleys, is 2.40 mₑ. At the edge's own wavevector, the next band lies 1.73 eV lower. Among the states within 0.1 eV of the edge, that vertical distance falls to about 1.32 eV.", "HSE06 puts the conduction bottom at zone-boundary point k = (0.5, 0, 0.5), so the electrons' masses may differ from these."]}, "run_times": {"this_property": ["r²SCAN+rVV10 single point with band energies (9 atoms, 36 k-points, bands at 34 k-points): 23 s on 4 vCPUs (Intel Xeon).", "r²SCAN+rVV10 single point with band energies, 5 runs (9 atoms, 36 k-points): from 8 s (bands at 125 k-points) to 16 s (bands at 320 k-points) on 16 vCPUs (Intel Xeon), summing to 54 s.", "BoltzTraP2, band interpolation and Boltzmann transport (9 atoms, 2 bands, 628 irreducible k-points): 12 s on 4 vCPUs (AMD EPYC).", "Together these used 17 vCPU-minutes."]}}